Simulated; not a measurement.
{"subject": "Diffusion of one Co adatom on Ru(0001) with Ti in a quarter of its top layer", "series": ["Adatoms on Ru(0001) with Ti in a quarter of its top layer, in which the adatom changes", "Co adatoms on Ru(0001), with a solute in a quarter of its top layer, in which the solute changes"], "substrate": "The cell has Ru₆₀Ti₄ and one adatom, in 10.79 × 10.79 Å at 60°, and is 21.9 Å high. It was cut from the hcp crystal (a = 2.697 Å in r²SCAN+rVV10, and r²SCAN+rVV10's c/a of 1.577), with close-packed rows along x, and its lowest 32 atoms are held. The added element's arrangement is a chosen model, p(2×2), and wasn't compared with others, such as mixed, clustered or misfitted ones. The clean slab was relaxed in each semilocal method, also from one random shake, which found nothing lower by over 0.02 eV. No other reconstruction was tried, whatever the real face does.", "method": {"r²SCAN+rVV10": "Plane-wave PAW in the DFT code, with a cutoff of 510 eV (the middle of a smooth one), 3 × 3 k-points centred on Γ, Gaussian smearing of 0.15 eV extrapolated to zero, and a dipole correction. Spin is collinear, with a free moment. Each site and saddle is converged to 0.03 eV/Å on DFT's own forces, and each saddle's DFT curvature along its path is negative or nearly zero, unless a doubt says otherwise. Forces had an SCF tolerance of 1e-6 eV an atom, which is looser than the default. Each energy had the default, and the program's search for lower electronic states.", "PBEsol": "Converged in the same way at its own lattice constant (-0.2%), with a cutoff of 420 eV. Its points began at r²SCAN+rVV10's, and it had no search of its own for other sites or paths.", "RPBE": "Converged in the same way at its own lattice constant (+1.4%), with a cutoff of 420 eV. Its points began at r²SCAN+rVV10's, and it had no search of its own for other sites or paths.", "search": "The learned potential PET-OMat-S v1.0.0, corrected to this case's 13 r²SCAN+rVV10 points, proposed the structures. From 9 unlike places it found 2 sites and traced 1 path between sites, and 5 exchanges with one surface atom, of which DFT followed the lowest if it came within about 0.6 eV of the hops. Every energy here is DFT's, but which sites a saddle joins, and the stability of each point in other directions, rest on that corrected potential. An exchange that DFT didn't follow can still end far below the adatom's lowest site.", "left_out": "The energies have no zero-point or thermal part, and no spin–orbit coupling. The cell is neutral, and the surface has no defects but those named."}, "known_errors": ["No measurement on a strained, capped, alloyed or partly covered metal was compared. Against 87 measured barriers on flat faces, mostly of metals, r²SCAN+rVV10's median error is 26% (0.08 eV), more often too high than too low, which misses our mark of 20%. Between cases that share an adatom or a substrate and differ by over 0.1 eV, it has the right order in 169 of 186 pairs, with a mean error of 47% of the mean difference. The measurements have errors too, and those of different laboratories sometimes differ severalfold. On the 67 that all three have, the median errors are 25% in r²SCAN+rVV10, 26% in PBEsol and 19% in RPBE.", "Against 26 measured adsorption energies of metal atoms, nearly all on metals, r²SCAN+rVV10's median error is 26% (0.53 eV; always guessing the measured median gives 15%), and it binds too strongly in 21. That misses our mark of 10%.", "A harder search from other starts, begun on another potential, was made for 24 random cases of this sort. It changed none of 31 barriers by over 0.03 eV, and 2 more had a value in only one of the searches. Rearranged structures are only met by chance, and it met one over 0.1 eV below the usual search's lowest in 1 of those cases. In one its lowest site was 1.6 eV (20%) higher.", "In 15 random cases on flat metals, two more layers with a finer k-mesh and more vacuum changed barriers by a mean of 0.01 eV (2% of their mean size) and at most 0.03 eV, and adsorption energies by a mean of 0.04 eV (1% or less of their mean size) and at most 0.14 eV. In 1 case the larger cell gave no barrier. In one more the two cells' lowest sites were unlike structures, 2.8 eV apart.", "In 11 random cases on flat metals, a wider cell changed barriers by a mean of 0.01 eV (3% of their mean size) and at most 0.07 eV, and adsorption energies by a mean of 0.04 eV (1% of their mean size) and at most 0.11 eV. In one more the two cells' lowest sites were unlike structures, 1.1 eV apart."], "meanings": "An adsorption energy is from the clean slab and the free atom, and is negative where the atom binds. A barrier for hopping is the highest saddle on the lowest route that was found from the adatom's lowest site to a copy of it, less that site's energy. A structure counts as rearranged, and not as a site, if an atom of the slab has left its place, or if the adatom lies over 2 Å below where it would touch the slab from above (by covalent radii).", "energies_eV": {"barrier for hopping, in the easiest direction": {"r²SCAN+rVV10": 0.646, "PBEsol": 0.677, "RPBE": 0.594}, "adsorption energy": {"r²SCAN+rVV10": -4.371, "PBEsol": -5.101, "RPBE": -3.855}}, "agreement_between_methods": ["The barrier for hopping spans 0.083 eV among these 3 methods, or 13% of their mean size.", "The adsorption energy spans 1.246 eV among these 3 methods, or 28% of their mean size.", "They agree on the sign of each energy that more than one of them gives."], "rates_per_second": {"about": "At 25, 100, 250 and 400 °C, for crossing one copy of that saddle from the site that its barrier counts from, by transition-state theory with no tunnelling or recrossing. Every method takes r²SCAN+rVV10's prefactors, which treat the adatom alone, on a held slab, as a quantum harmonic oscillator. The prefactors haven't been checked against measurements, and an error of 0.1 eV in a barrier changes a rate 49-fold at 25 °C and 5.6-fold at 400 °C.", "hopping, in the easiest direction": {"prefactor": "3.8e12, 3.8e12, 3.8e12, 3.8e12 (from vibrations of 3.4, 3.4 and 6.1 THz at the site, and 3.2 and 5.9 THz across the saddle)", "r²SCAN+rVV10": "4.6e1, 7.2e3, 2.3e6, 5.5e7", "PBEsol": "1.4e1, 2.7e3, 1.1e6, 3.2e7", "RPBE": "3.5e2, 3.6e4, 7.2e6, 1.3e8", "fastest_over_slowest": "25, 13, 6.3, 4.2"}}, "routes_in_r²SCAN+rVV10": {"barrier for hopping, in the easiest direction": "Routes of this height span the whole plane. On the corrected potential one of them has 2 moves, of 3.1 and 3.1 Å, and advances by (-2.7, 4.7) Å."}, "sites_and_saddles_in_r²SCAN+rVV10": {"lowest site": {"place": "an hcp hollow (above an atom of the second layer)", "nearest_neighbours_A": "3 Ru at 2.41", "height_over_the_clean_slab's_outermost_atom_A": 1.67, "most_displaced_atom_of_the_slab": "Ru, by 0.07 Å", "adatom's_Bader_charge_e": 0.12, "adatom's_Hirshfeld_moment_muB": 2.28, "cell's_moment_muB": 2.85, "change_in_the_work_function_eV": -0.33, "atoms_around_the_adatom_A": "Co 0.00 0.00 0.00; Ru 0.00 1.62 -1.78; Ru 1.40 -0.81 -1.78; Ru -1.40 -0.81 -1.78; Ti 2.67 1.54 -1.64; Ti -2.67 1.54 -1.64; Ti 0.00 -3.08 -1.64; Ru 0.00 0.00 -3.84"}, "saddle of the hop": {"energy_over_the_lowest_site_eV": 0.646, "place": "0.3 Å from a bridge", "nearest_neighbours_A": "1 Ru at 2.31, 1 Ti at 2.49", "height_over_the_clean_slab's_outermost_atom_A": 1.8, "most_displaced_atom_of_the_slab": "Ti, by 0.10 Å", "adatom's_Bader_charge_e": 0.0, "adatom's_Hirshfeld_moment_muB": 2.1, "cell's_moment_muB": 2.36, "change_in_the_work_function_eV": -0.36, "adatom's_rough_share_of_the_motion_along_the_path": 0.97, "atoms_around_the_adatom_A": "Co 0.00 0.00 0.00; Ru -0.67 0.96 -1.99; Ti 0.76 -1.50 -1.83; Ru 2.02 0.89 -1.88; Ru -1.93 -1.41 -1.89; Ru 0.72 3.25 -1.94; Ru -3.35 0.93 -1.94; Ru -0.63 -0.66 -4.03; Ru 3.43 -1.42 -1.94; Ti -1.96 3.25 -1.79"}, "other site 1": {"energy_over_the_lowest_site_eV": 0.108, "place": "an fcc hollow (above no atom of the second layer)", "nearest_neighbours_A": "3 Ru at 2.45", "height_over_the_clean_slab's_outermost_atom_A": 1.74, "most_displaced_atom_of_the_slab": "Ru, by 0.06 Å", "adatom's_Bader_charge_e": 0.14, "adatom's_Hirshfeld_moment_muB": 2.29, "cell's_moment_muB": 3.18, "change_in_the_work_function_eV": -0.35, "atoms_around_the_adatom_A": "Co 0.00 0.00 0.00; Ru 1.40 0.81 -1.85; Ru 0.00 -1.61 -1.85; Ru -1.40 0.81 -1.85; Ti 2.65 -1.53 -1.72; Ti 0.00 3.06 -1.72; Ti -2.66 -1.53 -1.72"}}, "clean_surface": {"work_function_eV": {"r²SCAN+rVV10": 4.91, "PBEsol": 4.88, "RPBE": 4.56}, "top_layer's_d_band_centre_from_the_Fermi_level_eV": {"r²SCAN+rVV10": {"Ru": -1.41, "Ti": 0.99}}}, "free_atom": {"moment_muB": {"r²SCAN+rVV10": 3.0, "PBEsol": 3.0, "RPBE": 3.0}}, "run_times": ["r²SCAN+rVV10 relaxation of a bulk metal in the DFT code (2 atoms): 12 s on 8 vCPUs (AMD EPYC).", "r²SCAN+rVV10 relaxation of a clean slab (64 atoms): 421 s on 16 vCPUs (AMD EPYC).", "search for sites and paths on the learned potential PET-OMat-S v1.0.0 (65 atoms): 183 s on 8 vCPUs (AMD EPYC).", "r²SCAN+rVV10 single points that steer the search in the DFT code, 3 runs (65 atoms): 22 to 32 s each on one H100.", "search for sites and paths on the learned potential PET-OMat-S v1.0.0, corrected to the DFT points so far, 2 runs (65 atoms): 166 to 170 s each on 8 vCPUs (AMD EPYC).", "r²SCAN+rVV10 points that settle a minimum, and its search for lower states, in the DFT code, 2 runs (65 atoms): 45 to 50 s each on one H100.", "r²SCAN+rVV10 points that settle a saddle, and its search for lower states, in the DFT code (65 atoms): 61 s on one H100.", "r²SCAN+rVV10 single point of a clean slab, with the search for lower states, in the DFT code (64 atoms): 39 s on one H100.", "r²SCAN+rVV10 states of a free atom in the DFT code (1 atoms): 152 s on 8 vCPUs (AMD EPYC).", "r²SCAN+rVV10 single points for the adatom's vibrations in the DFT code, 2 runs (65 atoms): 44 to 51 s each on one H100.", "PBEsol relaxation of a bulk metal in the DFT code (2 atoms): 8 s on 8 vCPUs (AMD EPYC).", "PBEsol relaxation of a clean slab, 2 runs (64 atoms): 35 to 305 s each on 16 vCPUs (AMD EPYC).", "PBEsol single point of a clean slab, with the search for lower states, in the DFT code (64 atoms): 302 s on 16 vCPUs (AMD EPYC).", "PBEsol states of a free atom in the DFT code (1 atoms): 26 s on 8 vCPUs (AMD EPYC).", "PBEsol points that settle a minimum, and its search for lower states, in the DFT code, 2 runs (65 atoms): 30 to 33 s each on one H100.", "PBEsol points that settle a saddle, and its search for lower states, in the DFT code (65 atoms): 40 s on one H100.", "RPBE relaxation of a bulk metal in the DFT code (2 atoms): 8 s on 8 vCPUs (AMD EPYC).", "RPBE relaxation of a clean slab, 2 runs (64 atoms): 36 to 313 s each on 16 vCPUs (AMD EPYC).", "RPBE single point of a clean slab, with the search for lower states, in the DFT code (64 atoms): 292 s on 16 vCPUs (AMD EPYC).", "RPBE states of a free atom in the DFT code (1 atoms): 30 s on 8 vCPUs (AMD EPYC).", "RPBE points that settle a minimum, and its search for lower states, in the DFT code, 2 runs (65 atoms): 27 to 30 s each on one H100.", "RPBE points that settle a saddle, and its search for lower states, in the DFT code (65 atoms): 36 s on one H100."]}